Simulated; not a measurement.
{"series": "Reduction of M(VI) with 3 × fluoride, at a net charge of −1, to M(V), with no proton", "what_changes": "the element M", "about": "These values are gathered from the members' own records, and the series may have further members that aren't given here. A pair of members is compared in the methods that have both. The methods disagree on it if two put it in opposite orders, each by more than any stated margin, and it's otherwise too close to tell if one is within that margin. Signs are counted likewise. A percentage is null where the mean size is within the margin. Agreement between methods doesn't show that they're right.", "quantities": [{"quantity": "standard potential against the hydrogen electrode, in V, with 12 outer waters", "methods_and_checks": ["Single points in def2-TZVPD and SMD water, with any CCSD(T) in a local approximation (DLPNO) and near its basis limit, on B3LYP-D4's structures and vibrations of the lowest forms that a learned potential proposed, at 25 °C. Any CCSD(T) has ωB97M-V's outer waters. All methods share their arrangements, which scatter by about 6 kJ/mol a solute, so small differences between members may be chance. Against 76 potentials that were measured, or follow from measured constants, ωB97M-V's values with 12 outer waters were 0.20 V off on average (34% of their mean size), with a mean error of +0.12. The other methods' average misses were: PBE0-D3(BJ) 0.19, r²SCAN-D4 0.31, CCSD(T) 0.08 (on 12). Between like-charged cases that differ only in the ion or the ligand, the 104 changes were off by 35% of their measured mean size, and 96% of the 83 of 0.2 V or more had the right sign. Within one oxidation state, the 46 changes were off by 14% of their measured mean size, and 100% of the 35 of 0.2 V or more had the right sign. The check of ωB97M-V, whose marks were 0.3 V, 50% and 85%, was passed."], "members": [{"member": "Mo", "note": "[MoO₂F₃(H₂O)]⁻ + e⁻ ⇌ [MoOF₃(OH)₂]²⁻.", "ωB97M-V": -0.06, "PBE0-D3(BJ)": -0.13, "r²SCAN-D4": -0.44}, {"member": "W", "note": "[WO₂F₃(H₂O)]⁻ + e⁻ ⇌ [WOF₃(OH)₂]²⁻.", "ωB97M-V": -0.93, "PBE0-D3(BJ)": -0.97, "r²SCAN-D4": -1.3}], "agreement": {"margin": 0.05, "all methods": {"on_each_member's_sign": {"agree": 2, "disagree": 0}, "on_each_pair's_order": {"agree": 1, "disagree": 0}}, "PBE0-D3(BJ) against ωB97M-V": {"on_each_member's_sign": {"agree": 2, "disagree": 0}, "on_each_pair's_order": {"agree": 1, "disagree": 0}, "mean_difference": -0.055, "mean_absolute_difference_as_percent_of_the_mean_size": 11.1, "mean_absolute_difference_in_changes_between_members_as_percent_of_their_mean_size": 3.4}, "r²SCAN-D4 against ωB97M-V": {"on_each_member's_sign": {"agree": 2, "disagree": 0}, "on_each_pair's_order": {"agree": 1, "disagree": 0}, "mean_difference": -0.375, "mean_absolute_difference_as_percent_of_the_mean_size": 75.8, "mean_absolute_difference_in_changes_between_members_as_percent_of_their_mean_size": 1.1}}}, {"quantity": "standard potential against the hydrogen electrode, in V, with no outer waters", "methods_and_checks": ["Single points in def2-TZVPD and SMD water, with any CCSD(T) in a local approximation (DLPNO) and near its basis limit, on B3LYP-D4's structures and vibrations of the lowest forms that a learned potential proposed, at 25 °C. Each species' form was chosen by ωB97M-V, allowing for outer waters, and so needn't be its lowest without them, or in another method. Against 76 potentials that were measured, or follow from measured constants, ωB97M-V's values with no outer waters were 0.47 V off on average (83% of their mean size), with a mean error of +0.43. The other methods' average misses were: PBE0-D3(BJ) 0.36, r²SCAN-D4 0.27, LC-ωPBE-D3(BJ) 0.44, CCSD(T) 0.29 (on 12). Between like-charged cases that differ only in the ion or the ligand, the 104 changes were off by 29% of their measured mean size, and 99% of the 83 of 0.2 V or more had the right sign. Within one oxidation state, the 46 changes were off by 18% of their measured mean size, and 100% of the 35 of 0.2 V or more had the right sign. The check of ωB97M-V, whose marks were 0.3 V, 50% and 85%, was missed."], "members": [{"member": "Mo", "note": "[MoO₂F₃(H₂O)]⁻ + e⁻ ⇌ [MoOF₃(OH)₂]²⁻.", "ωB97M-V": -0.25, "PBE0-D3(BJ)": -0.55, "r²SCAN-D4": -0.85, "LC-ωPBE-D3(BJ)": -0.33}, {"member": "W", "note": "[WO₂F₃(H₂O)]⁻ + e⁻ ⇌ [WOF₃(OH)₂]²⁻.", "ωB97M-V": -0.85, "PBE0-D3(BJ)": -1.11, "r²SCAN-D4": -1.36, "LC-ωPBE-D3(BJ)": -0.92}], "agreement": {"margin": 0.05, "all methods": {"on_each_member's_sign": {"agree": 2, "disagree": 0}, "on_each_pair's_order": {"agree": 1, "disagree": 0}}, "PBE0-D3(BJ) against ωB97M-V": {"on_each_member's_sign": {"agree": 2, "disagree": 0}, "on_each_pair's_order": {"agree": 1, "disagree": 0}, "mean_difference": -0.28, "mean_absolute_difference_as_percent_of_the_mean_size": 50.9, "mean_absolute_difference_in_changes_between_members_as_percent_of_their_mean_size": 6.7}, "r²SCAN-D4 against ωB97M-V": {"on_each_member's_sign": {"agree": 2, "disagree": 0}, "on_each_pair's_order": {"agree": 1, "disagree": 0}, "mean_difference": -0.555, "mean_absolute_difference_as_percent_of_the_mean_size": 100.9, "mean_absolute_difference_in_changes_between_members_as_percent_of_their_mean_size": 15.0}, "LC-ωPBE-D3(BJ) against ωB97M-V": {"on_each_member's_sign": {"agree": 2, "disagree": 0}, "on_each_pair's_order": {"agree": 1, "disagree": 0}, "mean_difference": -0.075, "mean_absolute_difference_as_percent_of_the_mean_size": 13.6, "mean_absolute_difference_in_changes_between_members_as_percent_of_their_mean_size": 1.7}}}]}